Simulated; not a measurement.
{"material": "amorphous SiO₂/largely crystalline HfO₂ with an oxide layer of 50% Mg and 50% U", "family": "dipole layers between amorphous silica and largely crystalline hafnia", "design": {"dopant": "U", "codopant": "Mg", "share": 50}, "added_cations_1e14_per_cm2": {"Mg": 3.63, "U": 3.63}, "method": "Learned potentials made this structure. NEP89 quenched the two films, and PET-MAD relaxed them, and then, with every mass set to 25 u, melted the middle of the stack at 5000 K, held it at 3200 K for 4.5 ps, cooled it to 1400 K in 9 ps and then to 100 K, and relaxed it. r²SCAN at 500 eV (PAW, Γ point, dipole correction) then relaxed it for up to 12 steps, towards 0.12 eV/Å. Atoms tagged 0 stayed where the potentials put them, and those tagged 2 moved as one body. The undoped stacks' and crystalline oxides' values were calculated beforehand in the DFT code, with the same PAW files. A threshold shift is the vacuum step of a blank, which is the same stack with a layer of HfO₂, less this stack's.", "check_against_measurements": "This method missed its check: for six elements, differences between mean shifts were 0.32 V off, where 0.25 was allowed and predicting no change gives 0.44. That supports a large change's direction, and not its size. The other quantities are unchecked. No measured shift was compared for U.", "limits": "There is no silicon channel, gate metal or fixed charge, and the layer was put at the interface by hand. The potentials have no explicit long-range electrostatics. PET-MAD's energies favour large dipoles more than r²SCAN's do, so it probably exaggerates differences between layers. The slab's free faces can set its gap. The melt's height is fixed by an assumed volume for each oxide, which the added thickness mostly repeats.", "note": "This is one small glass. Its step scatters from glass to glass by 0.6 to 1.2 V, depending on the layer, so only the mean of many is a prediction. A state's shares are as the DFT code divides it among the atoms, and another division would give other shares.", "zero_of_the_shifts": "The blank only adds HfO₂ to HfO₂, which should shift nothing, yet its vacuum step lies 0.26 ± 0.05 V from that of the stack with no layer, for an unknown cause. So the zero of these shifts is unsure by about that much, and those from the blank were mostly more negative than the measured ones.", "threshold_shift_of_all_cells_V": {"mean": -0.366, "standard_error": 0.068, "cells": 126, "mean_from_the_stack_with_no_layer": -0.092}, "r2SCAN": {"vacuum_step_hafnia_less_silica_eV": -1.773, "slab_gap_eV": 0.9, "highest_filled_state_shares": {"O": 0.95, "Si": 0.03, "Hf": 0.0, "U": 0.0, "Mg": 0.01}, "lowest_empty_state_shares": {"O": 0.13, "Si": 0.0, "Hf": 0.0, "U": 0.86, "Mg": 0.0}, "threshold_shift_V": -0.081, "largest_force_left_eV_per_angstrom": 0.087, "dopants": {"Mg": {"effective_coordination_number": 4.43, "oxygen_bond_angstrom": 2.048, "share_of_its_oxygens_on_Si": 0.2, "share_of_its_oxygens_on_Hf": 0.65}, "U": {"effective_coordination_number": 5.63, "oxygen_bond_angstrom": 2.083, "share_of_its_oxygens_on_Si": 0.1, "share_of_its_oxygens_on_Hf": 0.67}}, "Si_O_Si_bridges": 46, "oxygens_on_one_Si": 5, "O_O_bonds": 0}, "structure_from_the_learned_potentials": {"cell_angstrom": [10.5, 10.5, 29.0], "elements": "O O O O O O O O O O Si O O Si O Si O Si Si Si O O Si O Si Si O O O O O O O O O Si Si Si Si O O O O Si Si Si Si O O O O O O Si O Si Si Si O Si Si O O O Si O O O O O O O Hf O O Hf O O O Hf Hf O Hf O Hf Hf Hf Hf O Hf O O Hf O O O Hf Hf Hf O O O O O O O O O O O O Hf Hf O Hf Hf O O O Hf O O Hf O O O O O Hf O O O O O O Hf O O Hf O O O O Hf O O U O O Mg U O O O O O O O Mg Mg U O O Mg U O O O", "tags": "000000101001100110010111001110000001011111110011010100101011101010111111111211222211112211212122112222211112221211221211111121212122122122112222111111111111111111111111", "positions_angstrom": [[5.554, 1.892, 6.075], [6.562, 4.452, 5.566], [10.26, 9.547, 7.512], [0.335, 1.472, 8.631], [4.855, 10.169, 7.439], [3.696, 0.195, 5.098], [6.496, 4.315, 11.866], [0.95, 10.071, 5.185], [0.931, 8.188, 11.902], [6.982, 8.707, 7.54], [5.445, 3.518, 6.369], [1.413, 2.882, 11.944], [8.15, 7.805, 15.573], [2.313, 3.588, 6.002], [0.058, 5.784, 7.778], [3.562, 6.773, 9.215], [0.002, 9.174, 14.337], [0.138, 5.9, 6.163], [1.889, 1.726, 8.234], [4.096, 6.675, 14.231], [4.656, 7.613, 8.344], [3.433, 3.94, 10.735], [1.462, 6.988, 12.84], [7.82, 3.702, 9.627], [2.177, 0.62, 5.559], [10.296, 10.442, 8.841], [5.588, 2.396, 10.265], [1.761, 0.17, 12.357], [7.901, 1.882, 11.465], [8.821, 9.131, 5.482], [3.919, 3.954, 5.911], [5.776, 3.847, 7.959], [0.394, 7.495, 5.813], [2.238, 0.575, 7.167], [6.264, 9.827, 5.299], [6.109, 8.897, 11.387], [7.304, 8.705, 5.927], [2.309, 1.661, 12.596], [1.395, 5.759, 8.781], [1.79, 5.547, 12.172], [8.83, 0.147, 9.542], [6.067, 5.589, 9.783], [1.003, 4.648, 9.908], [3.995, 2.419, 10.506], [7.601, 5.665, 6.009], [6.919, 4.729, 8.763], [8.461, 0.37, 11.126], [5.071, 9.146, 12.549], [7.612, 5.646, 7.631], [4.114, 6.56, 10.749], [9.173, 5.46, 5.562], [9.803, 10.497, 11.974], [2.057, 3.175, 7.55], [10.387, 9.056, 5.969], [0.797, 9.815, 9.948], [5.102, 0.3, 5.955], [5.609, 6.018, 11.324], [5.566, 8.991, 8.305], [1.935, 7.219, 9.394], [0.705, 9.748, 11.565], [6.958, 3.062, 10.862], [7.103, 7.134, 5.472], [3.422, 5.428, 15.05], [1.957, 2.213, 5.136], [1.898, 4.266, 11.212], [1.336, 4.87, 5.652], [5.694, 9.376, 9.861], [6.589, 7.325, 11.45], [3.78, 1.685, 11.931], [2.986, 5.496, 8.291], [3.02, 1.692, 9.413], [7.426, 9.784, 11.656], [2.137, 5.382, 16.523], [1.365, 1.678, 20.324], [8.312, 7.174, 20.273], [1.305, 7.166, 22.369], [9.846, 9.343, 16.874], [0.174, 4.904, 15.779], [8.304, 5.8, 23.845], [10.055, 4.501, 23.474], [4.807, 1.917, 22.372], [4.807, 5.797, 23.841], [9.984, 6.142, 19.59], [8.217, 1.75, 20.318], [1.566, 2.991, 18.741], [1.421, 9.128, 17.283], [6.553, 9.75, 23.471], [6.557, 4.504, 23.472], [1.251, 7.253, 16.473], [6.563, 0.361, 19.757], [6.553, 8.277, 22.079], [4.717, 2.371, 16.685], [1.304, 1.915, 22.373], [1.282, 6.943, 20.272], [1.303, 8.606, 23.894], [8.302, 0.548, 23.848], [4.694, 8.325, 17.532], [9.958, 0.593, 19.743], [10.052, 9.751, 23.472], [3.056, 3.026, 22.088], [10.055, 3.027, 22.086], [8.302, 8.606, 23.891], [4.808, 3.357, 23.898], [3.538, 6.316, 17.72], [2.952, 8.618, 18.699], [9.958, 1.934, 14.294], [6.248, 4.253, 18.976], [4.801, 0.548, 23.844], [10.055, 8.277, 22.082], [3.054, 8.278, 22.082], [8.452, 4.087, 17.047], [8.304, 7.165, 22.367], [2.979, 5.959, 19.653], [2.104, 3.266, 16.779], [4.804, 7.165, 22.367], [3.056, 4.501, 23.474], [1.172, 0.494, 16.237], [1.305, 5.796, 23.842], [8.636, 4.7, 19.83], [6.655, 6.058, 19.68], [8.314, 9.925, 19.212], [4.819, 0.626, 14.918], [8.997, 3.459, 15.297], [0.985, 9.949, 19.123], [8.305, 3.358, 23.898], [1.057, 5.006, 18.602], [10.052, 5.748, 21.886], [7.449, 10.464, 14.638], [8.305, 1.914, 22.374], [5.015, 9.659, 19.287], [1.304, 3.355, 23.902], [3.047, 0.499, 21.887], [10.082, 2.267, 18.585], [3.055, 5.75, 21.888], [10.05, 0.499, 21.889], [3.138, 10.492, 19.766], [4.804, 8.605, 23.895], [6.552, 0.499, 21.888], [8.074, 3.191, 18.714], [8.61, 1.451, 16.374], [1.302, 0.546, 23.846], [6.556, 5.749, 21.884], [6.557, 3.028, 22.085], [3.053, 9.752, 23.472], [2.938, 1.339, 18.3], [2.467, 1.941, 14.184], [9.681, 0.117, 15.119], [0.221, 6.663, 13.841], [6.135, 9.827, 16.868], [8.11, 8.488, 17.734], [9.628, 6.663, 15.589], [4.787, 6.72, 20.245], [4.857, 7.681, 15.294], [5.148, 5.958, 13.121], [7.012, 2.923, 14.825], [3.252, 3.979, 19.412], [8.367, 5.174, 14.474], [9.356, 6.821, 17.809], [6.593, 4.641, 13.788], [4.826, 2.887, 18.754], [6.488, 1.193, 15.963], [4.775, 1.524, 20.265], [6.61, 1.721, 18.268], [5.584, 9.318, 14.346], [3.043, 1.359, 16.059], [2.837, 7.459, 13.556], [3.29, 9.711, 16.505], [6.405, 7.378, 18.156]]}, "structure_after_r2SCAN": {"cell_angstrom": [10.5, 10.5, 29.0], "elements": "O O O O O O O O O O Si O O Si O Si O Si Si Si O O Si O Si Si O O O O O O O O O Si Si Si Si O O O O Si Si Si Si O O O O O O Si O Si Si Si O Si Si O O O Si O O O O O O O Hf O O Hf O O O Hf Hf O Hf O Hf Hf Hf Hf O Hf O O Hf O O O Hf Hf Hf O O O O O O O O O O O O Hf Hf O Hf Hf O O O Hf O O Hf O O O O O Hf O O O O O O Hf O O Hf O O O O Hf O O U O O Mg U O O O O O O O Mg Mg U O O Mg U O O O", "tags": "000000101001100110010111001110000001011111110011010100101011101010111111111211222211112211212122112222211112221211221211111121212122122122112222111111111111111111111111", "positions_angstrom": [[5.554, 1.892, 6.075], [6.562, 4.452, 5.566], [10.26, 9.547, 7.512], [0.335, 1.472, 8.631], [4.855, 10.169, 7.439], [3.696, 0.195, 5.098], [6.414, 4.286, 11.851], [0.95, 10.071, 5.185], [0.826, 8.169, 11.906], [6.982, 8.707, 7.54], [5.445, 3.518, 6.369], [1.342, 2.849, 11.896], [8.014, 7.74, 15.48], [2.313, 3.588, 6.002], [0.058, 5.784, 7.778], [3.548, 6.778, 9.197], [0.001, 9.127, 14.378], [0.138, 5.9, 6.163], [1.889, 1.726, 8.234], [3.943, 6.574, 14.207], [4.656, 7.613, 8.344], [3.388, 3.93, 10.754], [1.346, 6.948, 12.817], [7.788, 3.681, 9.641], [2.177, 0.62, 5.559], [10.296, 10.442, 8.841], [5.539, 2.367, 10.267], [1.724, 0.144, 12.35], [7.845, 1.85, 11.471], [8.821, 9.131, 5.482], [3.919, 3.954, 5.911], [5.776, 3.847, 7.959], [0.394, 7.495, 5.813], [2.238, 0.575, 7.167], [6.264, 9.827, 5.299], [6.077, 8.868, 11.4], [7.304, 8.705, 5.927], [2.237, 1.648, 12.571], [1.389, 5.769, 8.773], [1.701, 5.51, 12.17], [8.828, 0.139, 9.556], [6.092, 5.615, 9.779], [0.976, 4.649, 9.885], [3.952, 2.411, 10.523], [7.601, 5.665, 6.009], [6.919, 4.729, 8.763], [8.418, 0.344, 11.125], [5.01, 9.132, 12.528], [7.612, 5.646, 7.631], [4.087, 6.531, 10.731], [9.173, 5.46, 5.562], [9.755, 10.48, 12.011], [2.057, 3.175, 7.55], [10.387, 9.056, 5.969], [0.776, 9.806, 9.958], [5.102, 0.3, 5.955], [5.572, 5.999, 11.303], [5.566, 8.991, 8.305], [1.923, 7.226, 9.391], [0.654, 9.729, 11.565], [6.907, 3.034, 10.853], [7.103, 7.134, 5.472], [3.247, 5.325, 15.004], [1.957, 2.213, 5.136], [1.842, 4.247, 11.192], [1.336, 4.87, 5.652], [5.702, 9.347, 9.868], [6.548, 7.294, 11.526], [3.73, 1.699, 11.965], [2.975, 5.496, 8.287], [2.99, 1.674, 9.437], [7.41, 9.748, 11.672], [1.968, 5.272, 16.478], [1.184, 1.543, 20.259], [8.11, 7.036, 20.214], [1.105, 7.016, 22.316], [9.644, 9.323, 16.825], [-0.018, 4.798, 15.728], [8.105, 5.651, 23.792], [9.855, 4.352, 23.421], [4.608, 1.767, 22.319], [4.608, 5.648, 23.788], [9.789, 6.02, 19.538], [8.017, 1.621, 20.257], [1.368, 2.861, 18.674], [1.232, 9.027, 17.226], [6.353, 9.6, 23.418], [6.358, 4.355, 23.419], [1.075, 7.149, 16.432], [6.371, 0.223, 19.709], [6.354, 8.128, 22.026], [4.561, 2.269, 16.624], [1.104, 1.766, 22.32], [1.082, 6.811, 20.216], [1.104, 8.456, 23.841], [8.103, 0.398, 23.796], [4.502, 8.17, 17.492], [9.763, 0.466, 19.694], [9.853, 9.602, 23.419], [2.856, 2.877, 22.035], [9.855, 2.878, 22.033], [8.102, 8.457, 23.838], [4.609, 3.208, 23.845], [3.356, 6.178, 17.686], [2.745, 8.499, 18.625], [9.87, 1.872, 14.298], [6.06, 4.111, 18.915], [4.602, 0.398, 23.791], [9.855, 8.127, 22.029], [2.855, 8.129, 22.029], [8.288, 3.947, 17.006], [8.105, 7.016, 22.314], [2.775, 5.801, 19.626], [1.956, 3.172, 16.729], [4.604, 7.016, 22.314], [2.856, 4.352, 23.421], [0.994, 0.441, 16.184], [1.106, 5.647, 23.789], [8.448, 4.573, 19.763], [6.456, 5.917, 19.635], [8.119, 9.793, 19.171], [4.609, 0.523, 14.861], [8.806, 3.361, 15.25], [0.788, 9.832, 19.058], [8.106, 3.209, 23.846], [0.862, 4.864, 18.561], [9.852, 5.599, 21.833], [7.278, 10.377, 14.581], [8.105, 1.765, 22.321], [4.821, 9.536, 19.211], [1.104, 3.205, 23.848], [2.848, 0.35, 21.834], [9.894, 2.124, 18.526], [2.855, 5.601, 21.835], [9.851, 0.349, 21.836], [2.944, 10.374, 19.72], [4.605, 8.456, 23.842], [6.352, 0.35, 21.835], [7.878, 3.06, 18.672], [8.428, 1.354, 16.291], [1.102, 0.397, 23.793], [6.357, 5.6, 21.831], [6.358, 2.878, 22.032], [2.854, 9.603, 23.419], [2.756, 1.213, 18.237], [2.32, 1.929, 14.171], [9.544, 0.038, 15.048], [0.087, 6.62, 13.8], [5.96, 9.696, 16.763], [7.921, 8.38, 17.683], [9.463, 6.566, 15.526], [4.587, 6.578, 20.183], [4.69, 7.561, 15.303], [5.018, 5.903, 13.118], [6.825, 2.824, 14.756], [3.055, 3.83, 19.372], [8.175, 5.101, 14.46], [9.194, 6.746, 17.747], [6.399, 4.558, 13.772], [4.635, 2.755, 18.71], [6.312, 1.081, 15.895], [4.578, 1.383, 20.205], [6.424, 1.56, 18.194], [5.444, 9.174, 14.343], [2.882, 1.237, 16.006], [2.709, 7.412, 13.562], [3.096, 9.607, 16.457], [6.218, 7.247, 18.1]]}, "run_times": ["melt and quench of 2 cells with the learned potential PET-MAD, 64 runs (168 atoms): 2,465 to 4,937 s each on 4 vCPUs (AMD EPYC, Intel Xeon).", "r²SCAN relaxation, 128 runs (168 atoms): 427 to 2,432 s each on 16 vCPUs (AMD EPYC, Intel Xeon).", "HSE06 single point, 4 runs (168 atoms): 837 to 1,033 s each on 16 vCPUs (AMD EPYC)."]}